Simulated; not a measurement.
{"formula": "CsBiPdF6", "space_group": "Cm", "property": "relaxed structure and formation energy", "method": {"name": "r²SCAN", "program": "dft", "known_error": "On oxides and halides in our tests, it missed measured formation enthalpies by 0.07 eV per atom and volumes by 1% on average. Its competing phases and elements may have used any of our builds. Put on one zero, their energies agreed within 0.13 meV per atom in nine of ten, but about one magnetic run in fifty ended in another state."}, "notes": ["The values with spin–orbit coupling rest on a further run, with no atom moved. All the others leave it out. In our tests on four compounds of Pb, formation energies lay 0.12 eV per atom below measured enthalpies on average without the coupling, and 0.03 below with it.", "The hull is built from a list of measured and predicted phases of these elements, in the same method. Most of those were relaxed by a learned potential and then loosely by DFT, which in a few left the potential's cell as it was.", "In our tests the cohesive energies of 22 transition metals missed by 0.4 eV per atom on average, and a compound carries its elements' errors in proportion.", "Without spin–orbit coupling, which lowers free atoms of Tl, Pb, Bi and Po, the cohesive energy is too high.", "A label such as F1 counts that element's sites, in the structure's order.", "Our list of phases has no other structure of this formula, so none was compared.", "In our tests on compounds of Rh, Ir, Pd, Pt or Au with oxygen or a halogen, the gap in r²SCAN was typically 30 to 50% narrower than HSE06's, which may itself be too wide.", "With spin–orbit coupling a gap in r²SCAN is usually too narrow, so it needn't be nearer the real one than the gap without."], "structure": {"cell": {"a": 10.861, "b": 7.318, "c": 4.53, "beta": 91.84}, "sites": [["Cs", "2a", 0, 0, 0], ["Bi", "2a", 0.3611, 0, 0.5167], ["Pd", "2a", 0.6865, 0, 0.4444], ["F", "2a", 0.1707, 0, 0.5209], ["F", "2a", 0.332, 0, 0.0466], ["F", "4b", 0.053, 0.3228, 0.3922], ["F", "4b", 0.3207, 0.313, 0.4963]], "relaxed_in": "r²SCAN", "before_relaxation": {"source": "a calculated one from the Alexandria database", "space_group": "P1", "cell": {"a": 4.999, "b": 6.063, "c": 6.53, "alpha": 64.74, "beta": 86.6, "gamma": 89.34}, "sites": [["Cs", "1a", 0, 0, 0], ["Bi", "1a", 0.4449, 0.3475, 0.3295], ["Pd", "1a", 0.3907, 0.6973, 0.6804], ["F", "1a", 0.0553, 0.4316, 0.2081], ["F", "1a", 0.1978, 0.9625, 0.4388], ["F", "1a", 0.2355, 0.4278, 0.6127], ["F", "1a", 0.5181, 0.727, 0.2185], ["F", "1a", 0.5491, 0.9764, 0.7177], ["F", "1a", 0.5587, 0.4288, 0.95]]}}, "values": {"formation_energy_eV_per_atom": -2.282, "energy_above_hull_meV_per_atom": 69, "cohesive_energy_eV_per_atom": 3.65, "band_gap_eV": 1.72, "gap_is_direct": false, "least_direct_gap_eV": 1.83, "density_g_per_cm3": 5.19, "volume_Å3_per_atom": 19.99, "magnetic_order": "none", "formation_energy_with_spin_orbit_eV_per_atom": -2.221, "band_gap_with_spin_orbit_eV": 1.62, "least_direct_gap_with_spin_orbit_eV": 1.7, "dimensions_of_bonding": 3, "is_polar": true, "nearest_neighbours_Å": {"Pd–F": 1.95, "Bi–F": 2.07, "Cs–F": 2.9}, "neighbours": {"Cs": "11 F at 2.90 to 3.69 Å [2 more F at 4.10 Å]", "Bi": "7 F at 2.07 to 2.53 Å [distorted BiF₇ pentagonal bipyramid]", "Pd": "4 F (2 at 1.95 and 2 at 2.01 Å) [PdF₄ square, angles 83 to 95°]", "F1": "1 Bi at 2.07 Å and 2 Cs at 2.90 and 2.95 Å", "F2": "2 Bi at 2.14 and 2.43 Å (164° apart) and 1 Cs at 3.61 Å", "F3": "1 Pd at 1.95 Å, 1 Bi at 2.53 Å (Pd–F–Bi 104°) and 2 Cs at 3.00 and 3.69 Å", "F4": "1 Pd at 2.01 Å, 1 Bi at 2.33 Å (Pd–F–Bi 144°) and 2 Cs at 3.25 and 3.32 Å"}, "shortest_distances_of_other_pairs_Å": {"Bi–Pd": 3.56}, "lowest_mixture_of_other_formulas": [{"formula": "CsBi3F10", "space_group": "Fm-3m", "share_of_atoms": 0.518, "formation_energy_eV_per_atom": -2.697, "structure_is_from": "Alexandria"}, {"formula": "CsPd2F5", "space_group": "Imma", "share_of_atoms": 0.296, "formation_energy_eV_per_atom": -1.878, "structure_is_from": "the Materials Project"}, {"formula": "CsPdF3", "space_group": "Pm-3m", "share_of_atoms": 0.185, "formation_energy_eV_per_atom": -2.141, "structure_is_from": "the Materials Project"}], "energy_above_that_mixture_meV_per_atom": 69}, "notes_on_the_results": {"notes": ["DFT reaches this structure both by itself and after a learned potential has taken the relaxation's first steps. No distortion of lower symmetry was looked for, except any that an order of spins or orbitals brings, so the crystal may be unstable against one.", "The crystal's relaxation began in space group P1 with 9 atoms in the primitive cell, and ended within 0.03 Å of the higher symmetry of space group Cm.", "Through its 7 F, Bi shares an edge with 1 Pd, and corners with 2 Bi and 2 Pd. Through its 4 F, Pd shares an edge with 1 Bi, and corners with 2 Bi. That count leaves out Cs.", "The formation energy is relative to bcc Cs, rhombohedral Bi, fcc Pd (ferromagnetic in r²SCAN, unlike the real metal; the moments lower that metal by about 10 meV per Pd atom) and F₂ molecules.", "No moments survive from a start with parallel spins.", "The band gap is indirect, from the zone-boundary point k = (1, 0, −0.5) to the zone-boundary point k = (0, 0, 0.5). The least direct gap lies at the zone-boundary point k = (0, 0, 0.5). Here k is in the reciprocal axes of the conventional cell."]}, "run_times": {"relaxation_and_ground_state": ["The learned potential PET-MAD, first guess at the structure, which DFT may not use (9 atoms): 11 s on 4 vCPUs (AMD EPYC).", "r²SCAN single point, 3 runs (9 atoms): from 17 s (36 k-points) to 29 s (60 k-points, spin-polarised) on 4 vCPUs (Intel Xeon), summing to 72 s.", "r²SCAN relaxation, 2 runs (9 atoms): 16 s (200 k-points, 2 steps) and 20 s (48 k-points, 13 steps) on 16 vCPUs (Intel Xeon).", "r²SCAN relaxation, 2 runs (9 atoms, 36 k-points): 17 s (2 steps) and 50 s (14 steps) on 4 vCPUs (Intel Xeon).", "r²SCAN single point with band energies (9 atoms, 48 k-points, bands at 215 k-points): 17 s on 16 vCPUs (Intel Xeon).", "r²SCAN single point with band energies, 2 runs (9 atoms, 48 k-points): 27 s (bands at 30 k-points) and 29 s (bands at 45 k-points) on 4 vCPUs (Intel Xeon).", "r²SCAN+SOC single point with band energies, 2 runs (9 atoms, 36 k-points): 15 s (with a search for the band edges over many further k-points) and 17 s (bands at 13 k-points) on 16 vCPUs (Intel Xeon).", "Together these used 36 vCPU-minutes."]}}